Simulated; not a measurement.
{"formula": "CoPt9Sn2", "space_group": "P4/mmm", "property": "magnetic ground state among collinear orders", "method": {"name": "r²SCAN", "program": "dft", "known_error": "On metals of V to Ni other than oxides and halides in our tests, it told rightly whether a magnet has a net moment or is an antiferromagnet in 82 of 96, made strong magnets' net moments 14% too large on average, and gave moments to 13 of 22 that have no magnetic order. Its competing phases and elements may have used any of our builds. Put on one zero, their energies agreed within 0.13 meV per atom in nine of ten, but about one magnetic run in fifty ended in another state."}, "notes": ["The moments are spins alone, and a site's is that within a sphere whose radius is about 0.4 of its atom's shortest bond.", "A label such as Pt1 counts that element's sites, in the structure's order.", "The values with spin–orbit coupling rest on a further run, with no atom moved and the spins started along c. All the others leave it out.", "r²SCAN puts the magnetic metals Cr, Fe and Co too low in energy beside many of their compounds, so one that has been made can seem unstable, most of all where that element is among its competing phases.", "Plain r²SCAN's moments in the antiferromagnetic metals that we tested were about right where the measured ones are large, but 1 to 2 μB too high where those are about 2 μB or less. Plain r²SCAN also gives moments, small or large, to many metals that have no magnetic order."], "caution": "Some of these results are doubtful; see the notes after them.", "structure": {"cell": {"a": 3.975, "c": 11.946}, "sites": [["Co", "1a", 0, 0, 0], ["Pt", "1c", 0.5, 0.5, 0], ["Pt", "2e", 0, 0.5, 0.5], ["Pt", "2h", 0.5, 0.5, 0.33], ["Pt", "4i", 0, 0.5, 0.1568], ["Sn", "2g", 0, 0, 0.3268]], "relaxed_in": "r²SCAN", "starting_structure": "a calculated one from the Alexandria database"}, "values": {"magnetic_order": "antiferromagnetic", "kind_of_order_is_decided_in_this_method": true, "net_moment_μB_per_formula_unit": 0.0, "site_moments_μB": {"Co": [2.47, -2.47], "Pt1": [0.28, -0.28], "Pt3": [0.06, -0.06], "Pt4": [0.2, -0.2]}, "with_spin_orbit": {"sizes_of_spin_moments_μB": {"Co": 2.43, "Pt": {"from": 0.0, "to": 0.21}}}, "without_it_on_the_same_k_points": {"sizes_of_spin_moments_μB": {"Co": 2.44, "Pt": {"from": 0.0, "to": 0.21}}}, "list_of_orders": [{"order": "the ground state's order (spins opposed in none of the Co–Co pairs at 3.97 Å and all at 11.95 Å)", "energy_meV_per_magnetic_atom": -6.7}, {"order": "parallel spins", "energy_meV_per_magnetic_atom": 0}, {"order": "spins opposed in 1/4 of the Co–Co pairs at 3.97 Å and none at 11.95 Å", "energy_meV_per_magnetic_atom": 22}, {"order": "spins opposed in half of the Co–Co pairs at 3.97 Å and none at 11.95 Å", "energy_meV_per_magnetic_atom": 27}, {"order": "spins opposed in all of the Co–Co pairs at 3.97 Å and none at 11.95 Å", "energy_meV_per_magnetic_atom": 28}]}, "ground_state": {"method": "r²SCAN", "program": "dft", "energy_above_hull_meV_per_atom": 15}, "notes_on_the_results": {"notes": ["By their coarse meshes of k-points, the list's energies can be several meV off.", "Spins are parallel out to 11.92 Å, and opposed in all of the Co–Co pairs at 11.95 Å and in none at 12.57 Å. The spins form alternating (001) layers, 11.9 Å apart.", "This is the lowest state found from nine collinear starts. The list's distances and energies, per Co, are from rougher runs with fewer k-points, on the structure relaxed from parallel spins. With the full k-points, and relaxed only where that promised a gain, this state lies 4.3 meV per Co below parallel spins. Relaxing this order promised next to no gain, so its structure is the one to which the parallel start relaxed. The list leaves out further states, from +27 up."]}}